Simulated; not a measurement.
{"formula": "Yb8Ge3Sb5", "space_group": "I4/mmm", "property": "a calculation that gave no result", "of": {"calculation": "the analysis of the shells"}, "method": {"name": "the analysis of the shells, for the crystal as relaxed in r²SCAN+rVV10", "program": "dft"}, "notes": ["The remaining notes are on the crystal's structure and ground state.", "r²SCAN binds trivalent Yb too weakly, by about 0.6 eV for each Yb atom beyond its usual error, and divalent YbCl₂ by 0.4, in our tests against measurement.", "r²SCAN puts ytterbium's filled 4f states too high, which often closes a gap, and then makes its magnetic order unreliable."], "caution": "The crystal's structure or ground state is in some doubt; see the notes after the results.", "structure": {"cell": {"a": 15.793, "c": 6.76}, "sites": [["Yb", "8h", 0.375, 0.375, 0], ["Yb", "8i", 0.1859, 0, 0], ["Yb", "16k", 0.1461, 0.6461, 0.25], ["Ge", "4d", 0, 0.5, 0.25], ["Ge", "8i", 0.3815, 0, 0], ["Sb", "4e", 0, 0, 0.2424], ["Sb", "8h", 0.195, 0.195, 0], ["Sb", "8j", 0.2319, 0.5, 0]], "relaxed_in": "r²SCAN+rVV10", "starting_structure": "a measured one from the Crystallography Open Database"}, "ground_state": {"method": "r²SCAN+rVV10", "program": "dft", "energy_above_hull_meV_per_atom": 5, "magnetic_order": "ferrimagnetic", "kind_of_order_is_decided_in_this_method": false}, "notes_on_the_results": {"notes": ["The DFT code has no result, since this run didn't finish.", "The remaining notes are on the crystal's structure and ground state.", "The magnetic order is undecided, since the lowest states are too close to rank with confidence. DFT often gives a metal weak moments that the real one lacks, so this one's may not be real.", "Its moment on Yb probably comes from its 4f states lying too high, since divalent Yb has none."]}, "run_times": {"this_calculation": ["r²SCAN+rVV10 single point with density of states, with its SCF unconverged (32 atoms, 96 k-points, 396-point k-mesh for the density of states, spin-polarised): 44 min on 16 vCPUs (Intel Xeon).", "r²SCAN+rVV10 single point with density of states, with its SCF unconverged, 2 runs (32 atoms, 225 k-points, 396-point k-mesh for the density of states, spin-polarised): 28 to 60 min each on 32 vCPUs (Intel Xeon).", "r²SCAN+rVV10 single point with density of states (32 atoms, 96 k-points, 396-point k-mesh for the density of states, spin-polarised): 2.3 h on 32 vCPUs (Intel Xeon).", "r²SCAN+rVV10 single point with density of states, out of memory (32 atoms, 225 k-points, 396-point k-mesh for the density of states, spin-polarised): 3 s on 32 vCPUs (Intel Xeon).", "Together these used 132 vCPU-hours."]}}